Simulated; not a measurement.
{"formula": "SrCa2CoF8", "space_group": "P2/m", "property": "orbital make-up of the electronic states", "method": {"name": "r²SCAN+U (U = 2.3 eV on Co), with Löwdin's projections of the states", "program": "our DFT code", "known_error": "In our tests on eleven compounds of Cr to Ni, VASP's U, which acts on other orbitals than our DFT code's, gave the d states 1 to 9 points more of the valence edge, in one made the lowest empty state another band's, and moved the d states' centre up by up to 0.4 eV and the anion's p down by up to 0.6 in the five where those were compared, while another choice of orbitals often changes a share by 10 to 60% of itself."}, "notes": ["Our DFT code projects the states on free atoms' orbitals, made orthogonal by Löwdin's method, and our own script averages over energy, so counts and shares are approximate.", "A shell's centre is the mean energy of the middle 80% of its filled states, over all its element's atoms, and its marks are the means around their 10% and 90% points. Its count includes its share of the bonds, so a formally empty shell has one too.", "What a shell has below the lowest energy that is counted, as in the 2s bands of N, O and F, is left out, so its count can be short.", "Energies are from the valence-band top, and states are counted down to −12 eV. A shell may have gaps between its marks, so its centre is a mean and needn't be a level. Weight in a distant band can pull a mark far out, and the centre too.", "The U lowers the filled states of the shell that it acts on and raises the empty ones, so these figures depend on its size.", "The shares of the highest filled and the lowest empty state are means over any states that are degenerate with them. Those within 0.3 eV can differ, since a flatter band nearby can outweigh that state.", "The rest of the states lies in shells that aren't named, such as most elements' outer s, or in no orbital, as between the atoms. Most metals' empty p shells aren't projected on, so their neighbours' counts and shares take in part of that weight.", "The empty d shells of Sr and Ca are projected on for the shares, and not for the counts.", "The d shells of Sr and Ca are wide enough to take in part of the neighbours' states, so their weight in the filled states can be too high.", "The remaining notes are on the crystal's structure and ground state.", "In our tests on five chlorides and bromides, the gap in r²SCAN with a U was up to 1.5 eV too narrow. We have tested no fluoride, whose gap may be several eV too narrow.", "r²SCAN+U can choose the wrong magnetic order, or give one to a crystal that really has none."], "caution": "The crystal's structure or ground state is in some doubt; see the notes after the results.", "values": {"filled_shells": {"Co 3d": {"electrons_per_atom": 7.1, "centre_eV": -1.92, "lower_mark_eV": -4.5, "upper_mark_eV": 0.0}, "F 2p": {"electrons_per_atom": 5.8, "centre_eV": -2.72, "lower_mark_eV": -4.0, "upper_mark_eV": -1.6}}, "shares_within_0.3_eV_of_the_valence_band_top_percent": {"Co 3d": 90, "F 2p": 9}, "shares_within_0.3_eV_of_the_conduction_band_bottom_percent": {"Co 3d": 94, "F 2p": 3, "the rest": 2}, "shares_of_the_highest_filled_state_percent": {"Co 3d": 88, "F 2p": 11}, "shares_of_the_lowest_empty_state_percent": {"Co 3d": 95, "F 2p": 3, "the rest": 2}}, "structure": {"cell": {"a": 3.9, "b": 7.576, "c": 5.41, "beta": 92.22}, "sites": [["Sr", "1a", 0, 0, 0], ["Ca", "2l", 0.5, 0.2643, 0.5], ["Co", "1b", 0, 0.5, 0], ["F", "2m", 0.4934, 0, 0.7338], ["F", "2n", 0.4688, 0.5, 0.2313], ["F", "4o", 0.0163, 0.2749, 0.7527]], "relaxed_in": "r²SCAN+U (U = 2.3 eV on Co)", "starting_structure": "a calculated one from the Alexandria database"}, "ground_state": {"method": "r²SCAN+U", "program": "our DFT code", "energy_above_hull_meV_per_atom": 53, "magnetic_order": "antiferromagnetic"}, "notes_on_the_results": {"notes": ["The remaining notes are on the crystal's structure and ground state.", "The electrons with a U may settle in several states, and this is the lowest that a search found in this cell."]}, "run_times": {"this_property": ["Our DFT code, r²SCAN+U single point with density of states, 2 runs (24 atoms, 5×5×5 k-mesh, 10×10×10 k-mesh for the density of states, spin-polarised): 91 s to 3.7 min each on 16 vCPUs (AMD EPYC).", "Of these, the runs added for the analysis of the shells (methods run: r²SCAN+U) used 24 vCPU-minutes.", "Of these, the runs added for the analysis of the band edges (methods run: r²SCAN+U) used 59 vCPU-minutes.", "A calculation may also rest on runs that weren't added for it."]}}